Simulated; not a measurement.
{"material": "amorphous Si₈₂Mg₁₈ oxynitride with 15% N", "nominal_atomic_percent": {"Mg": 6.68, "N": 9.43, "O": 53.44, "Si": 30.45}, "how_its_cells_were_made": "The learned potential PET-MAD-S 1.6 cooled 6 melts of about 102 atoms (starting temperature 3900 to 4400 K) at 87 to 97 K/ps, with its pressure corrected to DFT's, to 45% of their starting temperature, and then to 300 K in a few ps. VASP, in r²SCAN+rVV10 without spin, then relaxed each glass's atoms and volume at 0 K. Springs kept the hot anions from pairing. So fast a quench leaves more disorder than a real glass has, and the composition may really crystallise or unmix.", "cells": 6, "density": {"method": "The volume that VASP's r²SCAN+rVV10 gave after the learned potential's quench.", "known_error": "It was 4% from the measured density (root mean square) in 45 oxide glasses and dense films.", "caution": "Some of these results are doubtful; see the notes after them.", "g_per_cm3": 2.51, "notes_on_the_results": {"caution": ["In cell 3, 7.6% of the volume lies over 2.2 Å from any atom, where another cell of this glass has 1%. Such holes can put the density, the conductivity and the dielectric constants far under a dense film's."]}}, "thermal_conductivity": {"method": "Calculated by the harmonic theory of Allen and Feldman, in r²SCAN+rVV10 without spin, by our plane-wave PAW DFT code. That relaxed each cell's atoms again at its volume, to 0.003 eV/Å, and found its force constants by perturbation theory, at 500 eV and Γ. They were interpolated to 4×4×4 wavevectors, with the long-ranged forces of the Born charges. A mode's diffusivity sums its couplings to the others by the heat flux, and we gave that sum's delta function a Gaussian's standard deviation of 1.4 to 1.6 meV, which is four spacings of the lower half of the modes. The modes have Bose–Einstein statistics, and the structure is frozen at every temperature. Anharmonicity, the long free paths of sound waves, any electrons' heat and a film's interfaces are left out.", "known_error": "It usually reads low, and it failed its check on films. For about 55 bulk oxide glasses at room temperature, it gave a median 0.8 of the measured value, and 0.65 to 1.1 for eight in ten. About a quarter of those were measured as diffusivities, which we multiplied by our own heat capacities. For 19 oxide and nitride films the median was 0.8 too, but that range was 0.5 to 1.6, and it predicted the changes between one laboratory's films no better than assuming none. In–Zn and In–Ga–Zn oxides read 0.45 to 0.75, and no oxide of Hf or Zr could be checked. Other temperatures are nearly unchecked, and the cold values can be much lower still, as Si₃N₄'s was at 100 K.", "numerical_tests": "In tests on three to fourteen oxide cells each, other k-points, a higher cutoff or HSE06 moved the value at 300 K by under 2%. Twice the atoms moved Al₂O₃'s by 2%, and SiO₂'s by −1 ± 8%. VASP's force constants, with our own sum, agreed within 3% in two cells.", "cautions": ["Some of these results are doubtful; see the notes after them."], "at_300_k_w_per_m_k": 0.996, "its_standard_error_over_the_cells": 0.02, "by_cell_at_300_k_w_per_m_k": {"1": 0.999, "2": 1.01, "3": 0.903, "4": 0.979, "5": 1.01, "6": 1.08}, "thermal_diffusivity_at_300_k_mm2_per_s": 0.529, "by_temperature_w_per_m_k": {"100 K": 0.461, "150 K": 0.667, "200 K": 0.813, "250 K": 0.918, "300 K": 0.996, "400 K": 1.1, "500 K": 1.17, "600 K": 1.21}, "notes_on_the_results": {"cautions": ["In cell 6, some interpolated modes away from Γ are imaginary, and are left out."]}}, "minimum_thermal_conductivity": {"method": "Cahill and Pohl's formula, for comparison, with the speeds of sound from Voigt's averages of VASP's r²SCAN+rVV10 elastic constants. For those a learned potential proposed how the ions follow a strain.", "known_error": "For about 75 oxides and nitrides, the value at 300 K was a median 1.0 times the measured one, and 0.7 to 1.6 for eight in ten. Such cells' Young's moduli average about a fifth under the measured ones, so the speeds are probably a tenth low.", "longitudinal_and_transverse_speeds_km_per_s": [6.45, 3.85], "at_300_k_w_per_m_k": 1.2, "at_high_temperature_w_per_m_k": 1.4}, "thermodynamics": {"method": "Our harmonic sums over the same r²SCAN+rVV10 modes of our DFT code, at constant volume.", "known_error": "They weren't checked against measurements. They leave out anharmonicity, expansion, the glass transition and the configurational entropy.", "heat_capacity_j_per_g_k": {"100 K": 0.25, "150 K": 0.408, "200 K": 0.543, "250 K": 0.655, "300 K": 0.749, "400 K": 0.89, "500 K": 0.984, "600 K": 1.05}, "vibrational_entropy_at_300_k_j_per_k_and_mole_of_atoms": 13.6, "zero_point_energy_mev_per_atom": 101.0}, "vibrations": {"method": "Our sums over the same harmonic r²SCAN+rVV10 modes and Allen–Feldman diffusivities of our DFT code, with the cells pooled. A participation ratio is 1 where all atoms share a mode's energy equally.", "known_error": "They weren't checked against measurements. In four cells of various glasses, VASP's wavenumbers agreed within about 5 cm⁻¹ (root mean square). So small a cell describes the lowest band poorly, and overstates a localised mode's participation ratio.", "columns": ["per cent of the modes", "their mean diffusivity in mm²/s", "per cent of the conductivity at 300 K", "their mean participation ratio at Γ", "per cent of the infrared intensity at Γ, by the Born charges of every cell"], "by_wavenumber_per_cm": {"0 to 100": [4.4, 1.039, 14.1, 0.41, 0.2], "100 to 200": [11.6, 0.757, 26.5, 0.47, 0.9], "200 to 300": [12.8, 0.606, 21.7, 0.45, 1.9], "300 to 400": [13.3, 0.501, 16.7, 0.48, 4.7], "400 to 500": [12.1, 0.386, 10.2, 0.46, 9.4], "500 to 600": [7.4, 0.289, 3.9, 0.38, 5.6], "600 to 700": [5.5, 0.289, 2.3, 0.33, 3.9], "700 to 800": [6.6, 0.244, 1.9, 0.29, 5.9], "800 to 900": [6.3, 0.148, 0.9, 0.2, 11.6], "900 to 1000": [5.2, 0.135, 0.5, 0.12, 18.6], "1000 to 1100": [7.5, 0.195, 0.8, 0.18, 24.0], "1100 to 1200": [5.7, 0.257, 0.6, 0.16, 10.4], "1200 to 1300": [1.5, 0.197, 0.1, 0.07, 2.7]}}, "dielectric_response": {"method": "Perturbation theory in r²SCAN+rVV10 by our DFT code, on a shifted 2×2×2 mesh, with the ions' part from the harmonic modes at Γ. One soft mode can dominate that part in a cell, so these are medians over every cell.", "known_error": "These weren't themselves checked against measurements. In 356 oxide cells both constants were a median 2% above those of a method in VASP, whose static constant erred by about 25% against measured oxides. That one was 1.6 to 1.8 times too high for five of nine films with much La or Zr, and only 0.4 to 0.6 of the four highest measured constants, those of Nb₂O₅, SrTa₂O₆, LaLuO₃ and a bismuth borate.", "electronic_dielectric_constant": 2.5, "static_dielectric_constant": 5.79, "mean_born_charges_e": {"Mg": 2.02, "N": -2.0, "O": -1.7, "Si": 3.15}}, "run_times": ["r²SCAN+rVV10 relaxation, perturbation theory with a field and Allen–Feldman sums in our DFT code, 6 runs (95 to 105 atoms): 323 to 510 s each on 16 vCPUs (AMD EPYC)."]}